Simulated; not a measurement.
{"formula": "Mn6O5F7", "space_group": "P1", "property": "altermagnetism and spin splitting", "method": {"name": "r²SCAN+U (U = 1.7 eV on Mn)", "program": "dft", "known_error": "Its classing of a given order agreed with a second analysis for all 137 antiferromagnets in our tests, so it is as sure as the calculated order and structure."}, "notes": ["The remaining notes are on the crystal's structure and ground state.", "In our tests on five chlorides and bromides, the gap in r²SCAN with a U was up to 1.5 eV too narrow. We have tested no fluoride, whose gap may be several eV too narrow.", "r²SCAN+U can choose the wrong magnetic order, or give one to a crystal that really has none."], "caution": "The crystal's structure or ground state is in some doubt; see the notes after the results.", "values": {"is_altermagnet": false, "largest_spin_moment_within_a_sphere_μB": 4.0}, "structure": {"cell": {"a": 4.731, "b": 5.68, "c": 7.786, "alpha": 85.39, "beta": 86.11, "gamma": 84.27}, "sites": [["Mn", "1a", 0, 0, 0], ["Mn", "1a", 0.0113, 0.6765, 0.3167], ["Mn", "1a", 0.021, 0.334, 0.6511], ["Mn", "1a", 0.5267, 0.1532, 0.3304], ["Mn", "1a", 0.5338, 0.837, 0.642], ["Mn", "1a", 0.6029, 0.511, 0.991], ["O", "1a", 0.3208, 0.1243, 0.5536], ["O", "1a", 0.7309, 0.1979, 0.1144], ["O", "1a", 0.7309, 0.8737, 0.4256], ["O", "1a", 0.7344, 0.5527, 0.7397], ["O", "1a", 0.8576, 0.7206, 0.1015], ["F", "1a", 0.1825, 0.2823, 0.8885], ["F", "1a", 0.2155, 0.6228, 0.532], ["F", "1a", 0.2585, 0.9502, 0.2143], ["F", "1a", 0.3162, 0.8069, 0.8725], ["F", "1a", 0.3204, 0.4557, 0.2272], ["F", "1a", 0.8085, 0.0518, 0.76], ["F", "1a", 0.8294, 0.3674, 0.4293]], "relaxed_in": "r²SCAN+U (U = 1.7 eV on Mn)", "starting_structure": "a calculated one from the Materials Project"}, "ground_state": {"method": "r²SCAN+U", "program": "dft", "energy_above_hull_meV_per_atom": 45, "magnetic_order": "antiferromagnetic"}, "notes_on_the_results": {"notes": ["In the calculated order, spins are opposed in all of the Mn4–Mn5 pairs at 2.90 Å and in none of the Mn1–Mn2 pairs at 2.95 Å. An element's sites are numbered as they come in the structure. The real crystal's pattern can be another.", "It isn't an altermagnet, since a translation takes one spin's atoms to the other's, which makes the two spins' bands the same at every k-point. None of the orders that were searched is one.", "The remaining notes are on the crystal's structure and ground state.", "Another structure of this formula, one from the Materials Project in space group C2, lies 7 meV per atom below the crystal."]}}